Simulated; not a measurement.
{"formula": "Cs5V2Cl12", "space_group": "P-1", "property": "magnetic ground state among collinear orders", "method": {"name": "r²SCAN+U+rVV10 (U = 1 eV on V)", "program": "dft", "known_error": "On oxides and halides with a U in our tests, it told rightly whether a magnet has a net moment or is an antiferromagnet in 158 of 184, missed measured ordered moments by 0.3 μB on average, and gave an order to 10 of 11 that really have none. Its competing phases and elements may have used any of our builds. Put on one zero, their energies agreed within 0.13 meV per atom in nine of ten, but about one magnetic run in fifty ended in another state."}, "notes": ["The moments are spins alone, and a site's is that within a sphere whose radius is about 0.4 of its atom's shortest bond.", "A label such as Cl1 counts that element's sites, in the structure's order.", "The polarisation is averaged over about 0.1 eV."], "caution": "Some of these results are doubtful; see the notes after them.", "structure": {"cell": {"a": 7.087, "b": 8.777, "c": 12.151, "alpha": 83.83, "beta": 81.89, "gamma": 69.4}, "sites": [["Cs", "1a", 0, 0, 0], ["Cs", "2i", 0.1696, 0.1896, 0.4523], ["Cs", "2i", 0.4723, 0.4485, 0.6947], ["V", "2i", 0.1267, 0.447, 0.1289], ["Cl", "2i", 0.0523, 0.7265, 0.8107], ["Cl", "2i", 0.0251, 0.5691, 0.3043], ["Cl", "2i", 0.1825, 0.3499, 0.9411], ["Cl", "2i", 0.2947, 0.6218, 0.067], ["Cl", "2i", 0.4184, 0.2488, 0.18], ["Cl", "2i", 0.3468, 0.789, 0.5183]], "relaxed_in": "r²SCAN+U+rVV10 (U = 1 eV on V)", "starting_structure": "a calculated one from the Alexandria database"}, "values": {"magnetic_order": "ferromagnetic", "kind_of_order_is_decided_in_this_method": false, "net_moment_μB_per_formula_unit": 3.0, "magnetisation_T": 0.05, "site_moments_μB": {"V": 1.41, "Cl1": -0.04, "Cl4": -0.07}, "spin_polarisation_at_fermi_level_percent": 100, "whole_band_gap_of_the_insulating_spin_eV": 2.69, "list_of_orders": [{"order": "parallel spins", "energy_meV_per_magnetic_atom": 0}, {"order": "spins opposed in none of the V–V pairs at 3.70 Å, none at 8.41 Å and all at 9.03 Å", "energy_meV_per_magnetic_atom": 0.0}, {"order": "spins opposed in none of the V–V pairs at 3.70 Å, all at 8.41 Å and none at 9.03 Å", "energy_meV_per_magnetic_atom": 0.5}, {"order": "spins opposed in none of the V–V pairs at 3.70 Å, all at 8.41 Å and all at 9.03 Å", "energy_meV_per_magnetic_atom": 0.5}, {"order": "spins opposed in all of the V–V pairs at 3.70 Å, all at 8.41 Å and none at 9.03 Å", "energy_meV_per_magnetic_atom": 6.7}]}, "ground_state": {"method": "r²SCAN+U+rVV10", "program": "dft", "energy_above_hull_meV_per_atom": 108}, "notes_on_the_results": {"notes": ["By their coarse meshes of k-points, the list's energies can be several meV off.", "The crystal's relaxation moved far from the starting structure.", "The magnetic order is undecided, since the lowest states are too close to rank with confidence. One of them has opposed spins and no net moment, and the values are for another.", "This is the lowest state found from 23 collinear starts. The list's distances and energies, per V, are from rougher runs with fewer k-points, on the structure relaxed from parallel spins. With the full k-points, and relaxed only where that promised a gain, the best other state lies within 0.1 meV per V of it. The list leaves out further states, from +6.8 up.", "The electrons with a U may settle in several states, and this is the lowest that a search found in this cell.", "It is a half-metal, with its gap in the minority spin.", "The crystal comes out as a metal with its U, which suits insulators: a U favours moments, and an order of charges or orbitals that would open a gap can be missed."]}}